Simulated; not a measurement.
{"formula": "PdSe2", "space_group": "Pnnm", "property": "optical response and colour of a metal", "method": {"name": "r²SCAN", "program": "dft", "known_error": "In our tests on 21 metals, its reflectance near 633 nm missed the measured one by 4 percentage points in the median, but by 19 to 28 in copper, TiN and AuAl₂, and in an earlier test by 38 in VN."}, "notes": ["The spectrum is that of independent particles, without local fields or spin–orbit coupling. The free electrons' damping isn't calculated, but taken as 0.1 eV. The transitions between bands are smeared by 0.1 eV, and their lifetimes, which would smooth peaks and dips, are left out.", "A reflectance is a flat surface's at normal incidence, and the colour is that of its mirror reflection in daylight. They and ε are means over polarisations. The film is free-standing and has that mean ε, and the sunlight is AM1.5G. The sphere is far smaller than the wavelength, and a value for a range is a mean over photon energy.", "The lowest plasmon is taken as the first energy at which ε₁ rises through zero with an ε₂ under 2, or under 5 if that zero is sharp. The strongest peak of energy loss can lie far higher. Over 8 eV ε₁ often grazes zero, so the plasmon can be many eV wide, and another zero could have counted. Its energy hasn't been tested against measurement."], "caution": "The crystal's structure or ground state is in some doubt; see the notes after the results.", "structure": {"cell": {"a": 5.122, "b": 6.141, "c": 3.969}, "sites": [["Pd", "2a", 0, 0, 0], ["Se", "4g", 0.1899, 0.3861, 0]], "relaxed_in": "r²SCAN", "starting_structure": "a calculated one from the Open Quantum Materials Database"}, "values": {"unscreened_plasma_energy_of_free_electrons_eV": 4.5, "least_unscreened_plasma_energy_over_polarisations_eV": 4.13, "polarisation_of_plasmon_and_onset": "along a", "lowest_plasmon_eV": 19.08, "interband_onset_eV": null, "reflectance_percent": {"450 nm": 41, "550 nm": 48, "633 nm": 48, "650 nm": 47}, "permittivity_at_633_nm": {"ε1": -2.1, "ε2": 15}, "interband_ε2": {"0.5 eV": 36, "0.75 eV": 28, "1 eV": 17, "1.25 eV": 13, "1.5 eV": 13, "2 eV": 14, "3 eV": 8.8, "5 eV": 5.8}, "plasmonic_quality_−ε1/ε2_at_633_nm": 0.14, "colour_CIELAB": {"L*": 75, "a*": -1, "b*": 8, "C*": 8}, "sunlight_absorbed_by_an_opaque_piece_percent": 46, "daylight_through_a_10_nm_film_percent": 37, "width_of_hyperbolic_range_eV": 0.0, "absorption_of_a_small_sphere_in_water_um2_per_um3": {"400 to 700 nm": 23, "700 to 1350 nm": 9.8}, "mean_interband_ε2_from_800_to_2500_nm": 20}, "ground_state": {"method": "r²SCAN", "program": "dft", "energy_above_hull_meV_per_atom": 51, "magnetic_order": "none"}, "notes_on_the_results": {"notes": ["The free electrons' plasma energy is 4.50 eV (4.8 along a, 4.1 along b and 4.5 along c). The plasmon is given for light polarised along a, where the crystal conducts best. That polarisation's ε₁ first rises through zero at 1.15 eV, but with an ε₂ of 17 that is too damped to count as a plasmon. The lowest zero that is sharp, or has little loss, is the plasmon at 19.08 eV.", "Up to 8 eV, the mean ε₂ of the transitions between bands has a local peak of 7.1 at 4.6 eV. For light polarised along a, the ε₂ of the transitions between bands is already over 1 at 0.3 eV, the lowest energy that is looked at, so no onset is given. A clear window, in which it stays under 1 just above the plasmon, is looked for only where the plasmon lies under 5 eV.", "At 633 nm, by axis, ε is −9.4 + 26i along a, 3.5 + 10i along b and −0.36 + 9.0i along c. Depending on the polarisation, it reflects 65% along a, 37% along b and 41% along c, a contrast of 28 points.", "The absorption of a small sphere of it in water has no strong, clear peak between 0.5 and 5 eV, but rises to 64 μm² per μm³ by 5 eV. The sphere's plasmon needs ε₁ near −3.5 and a small ε₂.", "From 1.16 eV to 3.11 eV, ε₁ is negative for one polarisation and positive for another, and that is the widest of several such stretches. But to count as hyperbolic it has to be larger in size than ε₂ in both, and no such range is 0.05 eV wide. Within that stretch it comes nearest at 2.56 eV, where ε is −4.1 + 8.7i along a, 3.9 + 10i along b and 0.51 + 6.2i along c.", "The remaining notes are on the crystal's structure and ground state.", "The crystal lies 51 meV per atom above another structure of this formula, a measured one (COD 1539273) in space group Pbca."]}, "run_times": {"this_property": ["r²SCAN single point with independent-particle optics (6 atoms, 480 k-points, 240-point k-mesh for the optics, 99 bands, k·p interpolation between the k-points): 1.9 min on 4 vCPUs (Intel Xeon)."]}}